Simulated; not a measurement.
{"formula": "Pb3Bi(PO4)3", "space_group": "Cc", "property": "relaxed structure and ground state", "method": {"name": "AM05", "program": "VASP 6.6.1", "in_general": "The crystal is relaxed with density functional theory in VASP, a plane-wave PAW code, using AM05, a GGA functional, with spin. DFT starts from a learned potential's guess (PET-MAD or PET-OMat) where that lies near the starting structure, and from the starting structure too where the guess goes far. A few collinear magnetic orders are tried wherever a moment survives, and the relaxation keeps the starting symmetry unless such an order lowers it. All this is at 0 K, for perfectly ordered crystals, without zero-point energy, spin–orbit coupling, a Hubbard U or long-range dispersion forces. VASP gives the energies, forces and stresses, and our own optimiser moves the atoms and the cell, with the stress corrected for the finite cutoff.", "caveats": ["Spin–orbit coupling, which is left out, may narrow this gap. In our tests on 266 insulators with bismuth, pooled over methods from PBE and r²SCAN to hybrids and G₀W₀, it took 0.45 eV off the gap in the median, and up to 1.7.", "The real crystal is cubic, with Pb and Bi mixed on one site. This is an ordered model of it."]}, "values": {"volume_Å3_per_atom": 15.1, "density_g_per_cm3": 6.46, "band_gap_eV": 3.76, "least_direct_gap_eV": 3.81, "magnetic_order": "none"}, "structure": {"cell": {"a": 10.481, "b": 14.799, "c": 9.062, "beta": 125.27}, "sites": [["Pb", "4a", 0, 0.0045, 0], ["Pb", "4a", 0.0815, 0.4273, 0.8547], ["Pb", "4a", 0.1032, 0.2525, 0.1971], ["Bi", "4a", 0.3325, 0.167, 0.8502], ["P", "4a", 0.2495, 0.3702, 0.6028], ["P", "4a", 0.3134, 0.0616, 0.4784], ["P", "4a", 0.4452, 0.31, 0.2206], ["O", "4a", 0.0457, 0.1271, 0.6876], ["O", "4a", 0.0793, 0.3434, 0.4427], ["O", "4a", 0.1562, 0.0768, 0.2954], ["O", "4a", 0.254, 0.4055, 0.7656], ["O", "4a", 0.27, 0.3351, 0.0977], ["O", "4a", 0.289, 0.0721, 0.6323], ["O", "4a", 0.3026, 0.4447, 0.5305], ["O", "4a", 0.3518, 0.2838, 0.6579], ["O", "4a", 0.3736, 0.0372, -0.0034], ["O", "4a", 0.4391, 0.1269, 0.5048], ["O", "4a", 0.4648, 0.2113, 0.1771], ["O", "4a", 0.5033, 0.3204, 0.42]], "relaxed_in": "AM05", "starting_structure": "a calculated one from the Materials Project", "before_relaxation": {"space_group": "Cc", "cell": {"a": 10.587, "b": 14.959, "c": 9.133, "beta": 125.32}, "sites": [["Pb", "4a", 0, 0.0028, 0], ["Pb", "4a", 0.0849, 0.427, 0.8633], ["Pb", "4a", 0.1113, 0.2498, 0.2033], ["Bi", "4a", 0.339, 0.1659, 0.8565], ["P", "4a", 0.2539, 0.3718, 0.611], ["P", "4a", 0.3186, 0.0629, 0.4808], ["P", "4a", 0.4476, 0.31, 0.2259], ["O", "4a", 0.0512, 0.1249, 0.7032], ["O", "4a", 0.0855, 0.3457, 0.4472], ["O", "4a", 0.168, 0.0782, 0.293], ["O", "4a", 0.2547, 0.4061, 0.771], ["O", "4a", 0.2728, 0.3321, 0.095], ["O", "4a", 0.2838, 0.076, 0.6251], ["O", "4a", 0.3099, 0.4476, 0.5456], ["O", "4a", 0.3568, 0.2863, 0.668], ["O", "4a", 0.3775, 0.0361, 0.0036], ["O", "4a", 0.448, 0.1262, 0.515], ["O", "4a", 0.4724, 0.2127, 0.1838], ["O", "4a", 0.4931, 0.3193, 0.42]]}}, "notes_on_the_results": {"notes": ["Relaxed Pb₃Bi(PO₄)₃: space group Cc, 38 atoms in the primitive cell, 15.10 Å³ per atom, 6.46 g/cm³", "Neighbours: Pb1, Pb2 and Pb3 have 6 O at 2.35 to 2.78 Å [more O from 3.33 Å]. Bi has 6 O (3 at 2.22 to 2.24 and 3 at 2.53 to 2.54 Å). P1, P2 and P3 have 4 O at 1.54 to 1.57 Å. O1, O8 and O11 have 1 P at 1.55 to 1.56 Å, 1 Pb at 2.44 to 2.51 Å and 1 Bi at 2.53 to 2.54 Å. O2, O6 and O9 have 1 P at 1.56 to 1.57 Å, 1 Bi at 2.22 to 2.24 Å (P–O–Bi 142 to 145°) and 1 Pb at 2.72 to 2.78 Å. O3, O4 and O10 have 1 P at 1.54 Å and 2 Pb at 2.39 to 2.70 Å. O5, O7 and O12 have 1 P at 1.54 to 1.55 Å and 2 Pb (1 at 2.35 to 2.36 and 1 at 2.68 to 2.70 Å). The shortest Pb–Pb distance is 3.94 Å and Pb–Bi 3.98 Å.", "Elemental O couldn't be calculated in AM05, so there is no formation energy.", "Magnetism: no moments survive from a start with parallel spins.", "Band gap (AM05): 3.76 eV, indirect, from the zone-boundary point k = (1, 0, −0.5) to a point near k = (0.06, 0.51, 0.22). At their nearest, the two edges' k-points lie 0.30 Å⁻¹ apart. The least direct gap is 3.81 eV, at a point near k = (0.93, 0, −0.54). Spin–orbit coupling, which is left out, may narrow this gap. In our tests on 266 insulators with bismuth, pooled over methods from PBE and r²SCAN to hybrids and G₀W₀, it took 0.45 eV off the gap in the median, and up to 1.7. Here k is in the reciprocal axes of the conventional cell."]}, "run_times": {"this_calculation": ["The learned potential PET-MAD, first guess at the structure, which DFT may not use (38 atoms): 12 s on 4 vCPUs (Intel Xeon).", "VASP, AM05 single point, 2 runs (38 atoms): 4.2 min (2×2×2 k-mesh, spin-polarised, light settings) and 6.0 min (36 k-points) on 32 vCPUs (AMD EPYC).", "The learned potential PET-OMat, finite-difference Hessian to precondition DFT's relaxation (38 atoms): 15 s on 4 vCPUs (Intel Xeon).", "VASP, AM05 relaxation (38 atoms, 2×2×2 k-mesh, 4 steps): 8.4 min on 32 vCPUs (AMD EPYC).", "VASP, AM05 single point with band energies (38 atoms, 3×3×3 k-mesh, bands at 132 k-points): 33 min on 32 vCPUs (AMD EPYC).", "Together these used 28 vCPU-hours."]}}